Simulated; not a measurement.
{"formula": "YCo5P2", "space_group": "Immm", "property": "Bader charges", "method": {"name": "r²SCAN, with Bader's analysis of the density", "program": "our DFT code", "known_error": "In our tests on over 100 crystals, our DFT code's and VASP's mean charges of an element differed by 0.01 e in the median, and by about 0.3 e at most, in perchlorates, where our DFT code's match a calculation with all the electrons."}, "notes": ["Sites are numbered by element in the order of the structure's list, and are given only where an element's atoms differ by 0.05 e or more.", "A Bader charge is not an oxidation state: in a salt it's usually smaller, and in an alloy it also counts how the atoms share the space.", "Our own script averages the atoms' charges, and gives any maximum of the density on a bond between two like atoms of a non-metal or metalloid to those atoms.", "Electrons between the atoms, as in an electride, count as an atom's unless the density has a maximum there.", "The remaining notes are on the crystal's structure and ground state.", "r²SCAN puts the magnetic metals Cr, Fe and Co too low in energy beside many of their compounds, so one that has been made can seem unstable, most of all where that element is among its competing phases.", "r²SCAN can give a metal moments that are too large, or that the real one lacks, and can choose the wrong order."], "structure": {"cell": {"a": 3.626, "b": 6.342, "c": 8.689}, "sites": [["Y", "2a", 0, 0, 0], ["Co", "2d", 0.5, 0, 0.5], ["Co", "8l", 0, 0.1888, 0.3521], ["P", "4j", 0.5, 0, 0.2553]], "relaxed_in": "r²SCAN", "starting_structure": "a calculated one from the Alexandria database"}, "values": {"mean_charges_e": {"Y": 1.72, "Co": -0.05, "P": -0.74}, "charges_of_unlike_sites_e": {"Co1": -0.13, "Co2": -0.03}, "mean_basin_volumes_Å3": {"Y": 13.6, "Co": 11.6, "P": 14.1}}, "ground_state": {"method": "r²SCAN", "program": "our DFT code", "energy_above_hull_meV_per_atom": 134, "magnetic_order": "antiferromagnetic"}, "run_times": {"this_property": ["Our DFT code, r²SCAN single point with Bader charges (16 atoms, 576 k-points, spin-polarised): 90 s on 16 vCPUs (Intel Xeon)."]}}